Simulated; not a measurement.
{"formula": "ZrSe3", "space_group": "P2_1/m", "property": "surface energy and band edges", "of": {"face": "(1 0 -1)", "termination": "half a plane of Se, with Zr at 1.73 Å, half a plane of Se at 2.17 Å and Se at 2.53 Å beneath it as cut"}, "method": {"name": "r²SCAN+rVV10 on a slab, with HSE06 for the band edges that are marked so", "program": "dft", "known_error": "In our tests on ten faces, ionisation energies were on average 0.4 eV off in HSE06 and 0.8 in r²SCAN, and up to 1.1 and 1.7 too low (MgO), and seven faces' affinities 0.3 and 0.4 eV off on average, and up to 0.9 and 1.2; the surface energy is untested."}, "notes": ["Layers, chains or molecules can stay where the learned potential left them, with forces under the limit, so the outer atoms' moves are unsure.", "The cut isn't flat, but goes round some atoms.", "The cut breaks 5.2 Zr–Se (2.88 Å) bonds per nm², for the two new faces together.", "The slab is bare and stoichiometric. A learned potential (PET-OMat) chose its cut and starting positions, from which r²SCAN+rVV10 relaxed it, with its middle held. A reconstruction may have been missed."], "caution": "The crystal's structure or ground state is in some doubt; see the notes after the results.", "values": {"surface_energy_J_per_m2": 0.41, "ionisation_energy_eV": 5.26, "electron_affinity_eV": 4.66, "ionisation_energy_hse06_eV": 5.46, "electron_affinity_hse06_eV": 4.42, "gap_at_face_eV": 0.61, "tensile_surface_stress_averaged_over_directions_N_per_m": 0.2, "outer_atoms_move_out_from_slab_middle_A": {"Se": -0.03}}, "structure": {"cell": {"a": 5.438, "b": 3.762, "c": 9.494, "beta": 97.56}, "sites": [["Zr", "2e", 0.2144, 0.25, 0.3435], ["Se", "2e", 0.0445, 0.25, 0.8267], ["Se", "2e", 0.6141, 0.25, 0.8326], ["Se", "2e", 0.737, 0.25, 0.4456]], "relaxed_in": "r²SCAN+rVV10", "starting_structure": "a measured one from the Crystallography Open Database", "slab": {"atoms": 40, "thickness_A": 24.8, "surface_cell": {"a": 3.76, "b": 10.3, "gamma": 90.0}}}, "ground_state": {"method": "r²SCAN+rVV10", "program": "dft", "energy_above_hull_meV_per_atom": 0, "magnetic_order": "none"}, "notes_on_the_results": {"notes": ["Another cut of this face gives 0.36 J/m².", "The remaining notes are on the crystal's structure and ground state.", "At its size, the gap in r²SCAN+rVV10 is typically 20 to 40% too narrow, by our tests, and can be under half the real one."]}, "run_times": {"this_property": ["The learned potential PET-OMat, first guess at the structure, which DFT may not use (8 atoms): 11 s on 4 vCPUs (Intel Xeon).", "The learned potential PET-OMat, screening and relaxations of candidate slabs, 3 runs (at most 128 atoms): from 27 s (1 face) to 2.6 min (13 faces) on 16 vCPUs (AMD EPYC), summing to 3.5 min.", "r²SCAN+rVV10 relaxation in a fixed cell, 8 runs (cell with vacuum): from 39 s (24 atoms, 30 k-points, 2 steps) to 3.5 min (24 atoms, 18 k-points, 5 steps) on 16 vCPUs, summing to 16 min.", "r²SCAN+rVV10 single point, 8 runs (cell with vacuum): from 20 s (24 atoms, 24 k-points) to 2.1 min (40 atoms, 24 k-points) on 16 vCPUs, summing to 6.7 min.", "r²SCAN+rVV10 single point, 7 runs: from 10 s (8 atoms, 168 k-points) to 91 s (24 atoms, 10 k-points, cell with vacuum) on 4 vCPUs, summing to 5.0 min.", "r²SCAN+rVV10 single point with band energies, 4 runs (cell with vacuum): from 56 s (24 atoms, 48 k-points, bands at 33 k-points) to 2.2 min (40 atoms, 24 k-points, bands at 21 k-points) on 16 vCPUs (AMD EPYC), summing to 6.0 min.", "r²SCAN+rVV10 single point with band energies, 2 runs (8 atoms, bands at 1 k-point): 7 s (80 k-points) and 9 s (120 k-points) on 4 vCPUs (AMD EPYC).", "HSE06 single point with band energies (8 atoms, 80 k-points, bands at 4 k-points): 60 s on 16 vCPUs (AMD EPYC).", "HSE06 single point, 4 runs (cell with vacuum): from 1.9 min (16 atoms, 15 k-points) to 21 min (24 atoms, 10 k-points) on 16 vCPUs, summing to 53 min.", "Together these used 23 vCPU-hours.", "These runs were for 4 cuts of its faces together."]}}